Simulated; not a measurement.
{"formula": "SrCu4As3", "space_group": "P4/mmm", "property": "plasma frequency and Fermi velocity", "method": {"name": "r²SCAN", "program": "The DFT code and BoltzTraP2 26.3.1", "known_error": "In our tests on 28 metals, its plasma frequencies missed the measured ones by 13% in the median and were mostly too high, most of all in the magnets Fe and FeSn, at 1.7 and 2.6 times the measured."}, "notes": ["BoltzTraP2 interpolated the bands from 354 irreducible k-points. The sums over the Fermi surface are at 300 K, without spin–orbit coupling. The plasma frequency is Drude's, unscreened. All electrons are taken to have one mean free path λ, which isn't calculated. Correlations that make electrons heavier are left out."], "values": {"plasma_frequency_eV": 3.86, "rms_fermi_velocity_1e5_m_per_s": 5.65, "resistivity_times_mean_free_path_1e-16_ohm_m2": 19.6, "lowest_plasma_frequency_eV": 3.85, "highest_plasma_frequency_eV": 3.88, "resistivity_times_mean_free_path_along_best_axis_1e-16_ohm_m2": 18.8, "resistivity_times_mean_free_path_along_worst_axis_1e-16_ohm_m2": 20.1}, "structure": {"cell": {"a": 4.207, "c": 7.82}, "sites": [["Sr", "1a", 0, 0, 0], ["Cu", "4i", 0, 0.5, 0.3295], ["As", "1b", 0, 0, 0.5], ["As", "2h", 0.5, 0.5, 0.166]], "relaxed_in": "r²SCAN", "starting_structure": "a calculated one from the Alexandria database"}, "ground_state": {"method": "r²SCAN", "program": "dft", "energy_above_hull_meV_per_atom": 14, "magnetic_order": "none"}, "notes_on_the_results": {"notes": ["The plasma frequency is 3.85 eV in the ab plane and 3.88 along c, with a root mean square of 3.86. On their own k-mesh, these sums have 0.31 states per eV and atom at the Fermi level.", "The resistivity times λ is 20.1 × 10⁻¹⁶ Ω m² in the ab plane and 18.8 along c, with a harmonic mean of 19.6."]}, "run_times": {"this_property": ["r²SCAN single point with band energies, 2 runs (8 atoms, 384 k-points): 15 s (bands at 65 k-points) and 22 s (bands at 147 k-points) on 4 vCPUs (AMD EPYC).", "r²SCAN single point with band energies, 3 runs (8 atoms, 384 k-points): from 13 s (bands at 354 k-points) to 15 s (bands at 320 k-points) on 16 vCPUs (AMD EPYC), summing to 43 s.", "BoltzTraP2, band interpolation and Boltzmann transport, 3 runs (8 atoms, 4 bands): from 4 s (65 irreducible k-points) to 5 s (354 irreducible k-points) on 4 vCPUs (Intel Xeon), summing to 13 s.", "Together these used 15 vCPU-minutes."]}}